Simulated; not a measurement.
{"formula": "KTi2Br8", "space_group": "P-1", "property": "altermagnetism and spin splitting", "method": {"name": "r²SCAN+U+rVV10 (U = 1.4 eV on Ti)", "program": "dft", "known_error": "Its classing of a given order agreed with a second analysis for all 137 antiferromagnets in our tests, so it is as sure as the calculated order and structure."}, "notes": ["These values belong to the calculated collinear order, which may well not be the real one, and another order would have others.", "The remaining notes are on the crystal's structure and ground state.", "In our tests on five chlorides and bromides, the gap in r²SCAN with a U was up to 1.5 eV too narrow.", "r²SCAN+U+rVV10 can choose the wrong magnetic order, or give one to a crystal that really has none.", "A U can give moments to a compound with one d electron that really has none, as it does the metal SrVO₃, and VO₂, whose ions really pair.", "With a U, an order of the d orbitals can distort a crystal far more than it really does."], "caution": "The crystal's structure or ground state is in some doubt; see the notes after the results.", "structure": {"cell": {"a": 6.865, "b": 7.902, "c": 14.637, "alpha": 97.79, "beta": 91.83, "gamma": 103.54}, "sites": [["K", "2i", 0.0503, 0.3395, 0.3503], ["Ti", "2i", 0.1173, 0.7978, 0.0888], ["Ti", "2i", 0.2567, 0.2467, 0.6134], ["Br", "2i", 0.0893, 0.7547, 0.4374], ["Br", "2i", 0.2164, 0.5941, 0.17], ["Br", "2i", 0.2256, 0.0802, 0.1734], ["Br", "2i", 0.2286, 0.2805, 0.9392], ["Br", "2i", 0.266, 0.7937, 0.9482], ["Br", "2i", 0.3028, 0.0227, 0.705], ["Br", "2i", 0.3533, 0.5248, 0.7199], ["Br", "2i", 0.412, 0.2373, 0.4679]], "relaxed_in": "r²SCAN+U+rVV10 (U = 1.4 eV on Ti)", "starting_structure": "a calculated one from the Alexandria database"}, "values": {"is_altermagnet": false, "largest_spin_moment_within_a_sphere_μB": 0.84}, "ground_state": {"method": "r²SCAN+U+rVV10", "program": "dft", "energy_above_hull_meV_per_atom": 96, "magnetic_order": "antiferromagnetic", "kind_of_order_is_decided_in_this_method": false}, "notes_on_the_results": {"notes": ["In the calculated order, spins are parallel out to 6.02 Å, and opposed in all of the Ti2–Ti2 pairs at 6.38 Å and in all at 6.86 Å. An element's sites are numbered as they come in the structure. The real crystal's pattern can be another.", "It isn't an altermagnet, since a translation takes one spin's atoms to the other's, which makes the two spins' bands the same at every k-point. None of the orders that were searched is one.", "The remaining notes are on the crystal's structure and ground state.", "The crystal's relaxation began in space group P-3m1 with 11 atoms in the primitive cell, and didn't keep that symmetry.", "Against the structure on which the magnetic orders were first compared, the lowest one's relaxation strains the crystal by up to 4.1% and shifts atoms by up to 1.52 Å.", "Relaxed from the crystal's structure, a start with parallel spins ends as low or lower, so the magnetic order is in doubt."]}}